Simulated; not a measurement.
{"formula": "C14H10CuN2O8", "space_group": "P-1", "property": "relaxed structure and formation energy", "method": {"name": "r²SCAN+rVV10", "program": "dft", "known_error": "On molecular and organic crystals with hydrogen in our tests, none with a Hubbard U, it put 14 formation energies 0.1 eV per atom below their measured enthalpies, and made volumes 5% too small, on average. Its competing phases and elements may have used any of our builds. Put on one zero, their energies agreed within 0.13 meV per atom in nine of ten, but about one magnetic run in fifty ended in another state."}, "notes": ["The hull is built from a list of measured and predicted phases of these elements, in the same method. Most of those were relaxed by a learned potential and then loosely by DFT, which in a few left the potential's cell as it was.", "In our tests the cohesive energies of 22 transition metals missed by 0.4 eV per atom on average, and a compound carries its elements' errors in proportion.", "The formation energy leaves out zero-point energy, which matters with so much hydrogen, and in our tests those of compounds rich in N–H bonds lay 0.06 to 0.19 eV per atom below their measured enthalpies.", "The cohesive energy is relative to free atoms, and not to free molecules.", "An organic compound can lie far above the hull and still keep, since its bonds change only over high barriers.", "The groups are judged by their atoms' distances, and leave out bonds to metals.", "A label such as H1 counts that element's sites, in the structure's order.", "The formation energy is relative to N₂ molecules, H₂ molecules, fcc Cu, graphite and O₂ molecules.", "Our list of phases has no other structure of this formula, so none was compared.", "r²SCAN binds monovalent Cu in oxides too weakly against divalent Cu and the metal, by about 0.1 eV for each Cu atom in our test against measurement. So it makes Cu₂O unstable against CuO and Cu, though the real one is stable.", "Without a U, the gap in r²SCAN+rVV10 of a compound with moments on an open d shell can be several times too narrow.", "r²SCAN+rVV10 can choose the wrong magnetic order, or give one to a crystal that really has none."], "caution": "Some of these results are doubtful; see the notes after them.", "structure": {"cell": {"a": 3.586, "b": 9.893, "c": 10.113, "alpha": 114.38, "beta": 99.92, "gamma": 95.54}, "sites": [["N", "2i", 0.0404, 0.365, 0.6662], ["H", "2i", 0.0022, 0.6208, 0.1275], ["H", "2i", 0.0828, 0.3429, 0.4574], ["H", "2i", 0.2092, 0.4728, 0.713], ["H", "2i", 0.3009, 0.9167, 0.6713], ["H", "2i", 0.3852, 0.878, 0.2341], ["Cu", "1a", 0, 0, 0], ["C", "2i", 0.0358, 0.7128, 0.4826], ["C", "2i", 0.0791, 0.6925, 0.2463], ["C", "2i", 0.2489, 0.8575, 0.5511], ["C", "2i", 0.2921, 0.837, 0.3093], ["C", "2i", 0.3414, 0.2803, 0.2024], ["C", "2i", 0.3843, 0.9225, 0.4647], ["C", "2i", 0.4661, 0.2575, 0.0567], ["O", "2i", 0.1182, 0.167, 0.1952], ["O", "2i", 0.3255, 0.6388, 0.9471], ["O", "2i", 0.3416, 0.1243, 0.9485], ["O", "2i", 0.461, 0.4013, 0.3151]], "relaxed_in": "r²SCAN+rVV10", "before_relaxation": {"source": "a measured one from the Crystallography Open Database", "space_group": "P-1", "cell": {"a": 3.669, "b": 9.932, "c": 10.204, "alpha": 114.09, "beta": 98.65, "gamma": 97.24}, "sites": [["N", "2i", 0.0367, 0.3657, 0.6698], ["H", "2i", 0.0368, 0.6375, 0.1423], ["H", "2i", 0.0689, 0.3378, 0.4678], ["H", "2i", 0.1704, 0.4585, 0.7128], ["H", "2i", 0.2885, 0.9076, 0.6503], ["H", "2i", 0.3933, 0.8828, 0.2515], ["Cu", "1a", 0, 0, 0], ["C", "2i", 0.0292, 0.7089, 0.4765], ["C", "2i", 0.0913, 0.6944, 0.2463], ["C", "2i", 0.2404, 0.8539, 0.5462], ["C", "2i", 0.3028, 0.8393, 0.3109], ["C", "2i", 0.3422, 0.2777, 0.2037], ["C", "2i", 0.384, 0.9219, 0.4636], ["C", "2i", 0.4735, 0.2577, 0.0606], ["O", "2i", 0.1172, 0.163, 0.1944], ["O", "2i", 0.3185, 0.6372, 0.941], ["O", "2i", 0.3529, 0.1257, 0.9531], ["O", "2i", 0.4583, 0.3971, 0.3145]]}}, "values": {"formation_energy_eV_per_atom": -0.477, "energy_above_hull_meV_per_atom": 193, "cohesive_energy_eV_per_atom": 5.27, "band_gap_eV": 1.42, "gap_is_direct": true, "least_direct_gap_eV": 1.42, "density_g_per_cm3": 2.09, "volume_Å3_per_atom": 9.03, "magnetic_order": "ferromagnetic", "kind_of_order_is_decided_in_this_method": false, "net_moment_μB_per_formula_unit": 1.0, "covalent_groups_of_non_metals_per_formula_unit": {"C10H10N2": 1, "C2O4": 2}, "dimensions_of_bonding": 0, "is_polar": false, "nearest_neighbours_Å": {"N–H": 1.04, "H–C": 1.08, "C–O": 1.23, "C–C": 1.38, "Cu–O": 1.92}, "neighbours": {"N": "1 H at 1.04 Å and 2 C at 1.34 Å (C–N–C 123°)", "H1, H2, H4 and H5": "1 C at 1.08 Å", "H3": "1 N at 1.04 Å, facing 1 O at 1.78 Å (N–H···O 146°)", "Cu": "4 O (2 at 1.92 and 2 at 1.93 Å) [CuO₄ square, angles 86 to 94°]", "C1 and C2": "1 H at 1.08 Å, 1 N at 1.34 Å and 1 C at 1.38 Å (N–C–C 120°)", "C3 and C4": "1 H at 1.08 Å and 2 C at 1.38 to 1.40 Å (C–C–C 120°)", "C5 and C7": "2 O at 1.23 to 1.29 Å (125 to 126° apart) and 1 C at 1.55 Å", "C6": "3 C (2 at 1.40 and 1 at 1.48 Å)", "O1 and O3": "1 C at 1.28 to 1.29 Å and 1 Cu at 1.92 to 1.93 Å (C–O–Cu 112°)", "O2 and O4": "1 C at 1.23 Å"}, "shortest_distances_of_other_pairs_Å": {"Cu–Cu": 3.59}, "lowest_mixture_of_other_formulas": [{"formula": "NH4HCO3", "space_group": "Pccn", "share_of_atoms": 0.571, "formation_energy_eV_per_atom": -0.965, "structure_is_from": "the Materials Project"}, {"formula": "C", "share_of_atoms": 0.314}, {"formula": "CO2", "space_group": "Pa-3", "share_of_atoms": 0.086, "formation_energy_eV_per_atom": -1.384, "structure_is_from": "the Materials Project"}, {"formula": "Cu", "share_of_atoms": 0.029}], "energy_above_that_mixture_meV_per_atom": 193}, "measured": ["Measured at 180 K: a = 3.669 Å, b = 9.932 Å, c = 10.204 Å, α = 114.09°, β = 98.65° and γ = 97.24° (Chen et al., CrystEngComm, 2012; COD 7208640). The relaxed volume is 3.7% smaller. In the measured cell, the relaxed fractional coordinates put every atom but H within 0.06 Å of its measured place, and every H within 0.20 Å. A measured place of H is often rough, above all where it was found with X-rays, which hardly see H and put it too near the atom that it is bonded to.", "Measured: volume 9.48 Å³/atom (293 K, diffraction).", "Measured: volume 9.38 Å³/atom (180 K, diffraction)."], "notes_on_the_results": {"notes": ["DFT reaches this structure both by itself and after a learned potential has taken the relaxation's first steps. No distortion of lower symmetry was looked for, except any that an order of spins or orbitals brings, so the crystal may be unstable against one.", "Another state ties with parallel spins, which are shown by convention.", "The lowest orders that were compared lie within 1 meV per magnetic atom of each other, so in this method the crystal would order only below about 10 K, if at all, unless other pairs of spins couple more strongly.", "The strongest bonds, judged by their lengths, form separate C₁₀H₁₀N₂ and CuC₄O₈ groups, and the shortest contact between those is H–O at 1.78 Å. Between atoms other than H it is N–O at 2.70 Å.", "The magnetic order is undecided, since the lowest states are too close to rank with confidence.", "The band gap is direct, at Γ. Both edges of the gap belong to the majority spin."]}, "run_times": {"relaxation_and_ground_state": ["The learned potential PET-MAD, first guess at the structure, which DFT may not use (35 atoms): 26 s on 4 vCPUs (AMD EPYC).", "r²SCAN+rVV10 single point, 17 runs: from 7 s (35 atoms, 40 k-points, light settings) to 29 s (140 atoms, 12 k-points, spin-polarised, light settings) on 16 vCPUs (AMD EPYC), summing to 4.2 min.", "r²SCAN+rVV10 relaxation, 7 runs (spin-polarised): from 14 s (35 atoms, 40 k-points, 2 steps) to 76 s (70 atoms, 80 k-points, 2 steps) on 16 vCPUs (AMD EPYC), summing to 4.5 min.", "r²SCAN+rVV10 single point with band energies, 2 runs (35 atoms, 160 k-points, spin-polarised): 29 s (bands at 30 k-points) and 41 s (bands at 84 k-points) on 16 vCPUs (AMD EPYC).", "Together these used 2.7 vCPU-hours."]}}